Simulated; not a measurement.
{"formula": "CrO2", "space_group": "P4_2/mnm", "property": "relaxed structure and ground state", "method": {"name": "vdW-DF2", "program": "VASP 6.6.1", "in_general": "The crystal is relaxed with density functional theory in VASP, a plane-wave PAW code, using vdW-DF2, a nonlocal van der Waals functional, with spin. DFT starts from a learned potential's guess (PET-MAD or PET-OMat) where that lies near the starting structure, and from the starting structure too where the guess goes far. A few collinear magnetic orders are tried wherever a moment survives, and the relaxation keeps the starting symmetry unless such an order lowers it. All this is at 0 K, for perfectly ordered crystals, without zero-point energy, spin–orbit coupling or a Hubbard U. VASP gives the energies, forces and stresses, and our own optimiser moves the atoms and the cell, with the stress corrected for the finite cutoff.", "caveats": ["This functional's exchange is a GGA's, which makes a magnetic insulator's gap far too narrow, or closes it. In our test rev-vdW-DF2 gave NiCl₂ 1.0 eV, where HSE06 gave 4.2.", "The ground state's runs didn't search the filling of the open d or f shell, so a state of lower energy, perhaps with a gap, may have been missed."]}, "notes": ["This functional's exchange is a GGA's, which makes a magnetic insulator's gap far too narrow, or closes it. In our test rev-vdW-DF2 gave NiCl₂ 1.0 eV, where HSE06 gave 4.2."], "values": {"volume_Å3_per_atom": 10.11, "density_g_per_cm3": 4.6, "formation_energy_eV_per_atom": -2.24, "band_gap_eV": 0.0, "magnetic_order": "ferromagnetic", "net_spin_moment_μB_per_formula_unit": 2.0, "largest_atomic_spin_moment_μB": 1.78}, "structure": {"cell": {"a": 4.513, "c": 2.978}, "sites": [["Cr", "2a", 0, 0, 0], ["O", "4f", 0.3032, 0.3032, 0]], "relaxed_in": "vdW-DF2", "starting_structure": "a measured one from the Crystallography Open Database", "before_relaxation": {"space_group": "P4_2/mnm", "cell": {"a": 4.421, "c": 2.917}, "sites": [["Cr", "2a", 0, 0, 0], ["O", "4f", 0.301, 0.301, 0]]}}, "measured": ["Measured at an unlisted temperature: a = 4.421 Å and c = 2.917 Å (Baur and Khan, Acta Crystallographica B, 1971; COD 9007540). The relaxed volume is 6.4% larger. In the measured cell, the relaxed fractional coordinates put every atom within 0.02 Å of its measured place."], "notes_on_the_results": {"notes": ["Relaxed CrO₂: space group P4_2/mnm, 6 atoms in the primitive cell, 10.11 Å³ per atom, 4.60 g/cm³", "Neighbours: Cr has 6 O (2 at 1.93 and 4 at 1.95 Å) [CrO₆ octahedron, angles 80 to 100°]. O has 3 Cr (1 at 1.93 and 2 at 1.95 Å). The shortest Cr–Cr distance is 2.98 Å.", "Formation energy: −2.240 eV per atom, from antiferromagnetic bcc Cr (space group Im-3m) and O₂ molecules.", "Magnetism: ferromagnetic, with a net moment of 2.00 μB per formula unit (μ₀M = 0.769 T). The moments within atomic spheres, whose radii are about 0.4 of each atom's shortest bond and so grow with it, are Cr 1.78, O −0.07 μB.", "This is the lowest state found from 16 collinear starts. On the structure relaxed from parallel spins, rougher runs with fewer k-points give the states these energies in meV per Cr, by the share of Cr–Cr pairs that are opposed: parallel, 0; none at 2.98 Å, 1/4 at 3.52 Å and half at 4.51 Å, +26; none at 2.98 Å, half at 3.52 Å and half at 4.51 Å, +50; half at 2.98 Å, 1/4 at 3.52 Å and none at 4.51 Å, +53; all at 2.98 Å, half at 3.52 Å and half at 4.51 Å, +116. With each relaxed and with the full k-points, the best other state lies 29 meV per Cr higher. The best other state turns over less often than the simplest orders do, as with two layers up and two down, or unevenly, as with one spin in four. The lowest of those simplest orders lies at +102 meV per Cr with the full k-points. The list leaves out further states, from +100 up.", "Band gap (vdW-DF2): none, so it is a metal. Its electrons could fill whole bands, but these overlap the next by at least 0.95 eV. The density of states at the Fermi level, averaged over about 0.1 eV, is 0.18 per eV per atom. Its spin polarisation is 100%, in favour of the majority spin. It is a half-metal: the minority spin has a gap of 1.55 eV, with the Fermi level 0.81 eV above the gap's lower edge."]}, "run_times": {"this_calculation": ["VASP, vdW-DF2 single point, 20 runs: from 18 s (6 atoms, 192 k-points, light settings) to 6.5 min (12 atoms, 420 k-points, spin-polarised) on 16 vCPUs, summing to 31 min.", "VASP, vdW-DF2 single point, 4 runs (24 atoms, spin-polarised): from 1.7 min (64 k-points, light settings) to 9.5 min (224 k-points) on 32 vCPUs, summing to 18 min.", "The learned potential PET-OMat, finite-difference Hessian to precondition DFT's relaxation, 4 runs: from 12 s (6 atoms) to 15 s (24 atoms) on 4 vCPUs (AMD EPYC), summing to 53 s.", "VASP, vdW-DF2 relaxation, 3 runs (spin-polarised): from 2.5 min (6 atoms, 300 k-points, 4 steps) to 13 min (12 atoms, 160 k-points, 5 steps) on 16 vCPUs, summing to 23 min.", "VASP, vdW-DF2 relaxation (24 atoms, 80 k-points, spin-polarised, 3 steps): 11 min on 32 vCPUs (AMD EPYC).", "VASP, vdW-DF2 single point with band energies (6 atoms, 896 k-points, bands at 202 k-points, spin-polarised): 2.2 min on 16 vCPUs (Intel Xeon).", "Together these used 30 vCPU-hours."]}}